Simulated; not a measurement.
{"formula": "NdHoGeCl2", "space_group": "P3m1", "property": "refractive index and optical absorption", "method": {"name": "r²SCAN+rVV10 by independent particles, moved to HSE06's gap, without excitons, local fields, phonons or spin–orbit coupling", "program": "our DFT code", "known_error": "We have no test with 4f electrons held in the core, and in our tests on 54 other crystals with direct gaps over 1.2 eV, it missed the refractive index measured below the gap by 3% on average."}, "notes": ["Local fields would lower the index and the absorption most for light polarised perpendicular to its layers. In our tests on four layered semiconductors, that index less the one within the layers was 0.2 to 0.6 too high, so a large birefringence may be half the real one, and a small one many times too small or of the wrong sign. The 4f electrons of Nd and Ho are held in the core, so every transition from or to them is missing, and the real crystal can absorb light below these onsets.", "The onsets share the error of HSE06's gap. In our tests on six semiconductors with 4f electrons in the core, HSE06's gap was narrower than the measured one, mostly an edge of absorption, by 0.35 eV on average and by up to 0.6.", "The remaining notes are on the crystal's structure and ground state.", "Nd and Ho are calculated as trivalent, with their 4f electrons held in the core, so those moments and levels are left out. Their PAW files are pslibrary's, regenerated with an added f projector that was set by agreement with VASP.", "Nd is really divalent in salts such as its diiodide, but is held trivalent here. So this crystal may really lie above a mixture that holds Nd²⁺."], "caution": "The crystal's structure or ground state is in some doubt; see the notes after the results.", "structure": {"cell": {"a": 4.138, "c": 9.106}, "sites": [["Nd", "1a", 0, 0, 0], ["Ho", "1b", "1/3", "2/3", 0.3592], ["Ge", "1c", "2/3", "1/3", 0.1865], ["Cl", "1a", 0, 0, 0.5207], ["Cl", "1b", "1/3", "2/3", 0.821]], "relaxed_in": "r²SCAN+rVV10", "starting_structure": "a calculated one from the Open Quantum Materials Database"}, "values": {"refractive_index_at_long_wavelengths": 3.5, "electronic_permittivity": 12.2, "refractive_index_at_589_nm": 2.1, "refractive_index_at_589_nm_by_polarisation": {"across c": 1.8, "along c": 3.16}, "birefringence_at_long_wavelengths": 1.126, "birefringence_at_589_nm": 1.361, "abbe_number": null, "onset_of_direct_absorption_at_1_per_μm_eV": 0.85, "onset_above_band_gap_eV": 0.46, "onset_of_direct_absorption_at_10_per_μm_eV": 0.92, "direct_absorption_at_589_nm_per_μm": 34, "efficiency_of_an_ideal_solar_cell_0.5_μm_thick_by_direct_absorption_percent": 7.0}, "ground_state": {"method": "r²SCAN+rVV10", "program": "our DFT code", "energy_above_hull_meV_per_atom": 16, "magnetic_order_without_4f_moments": "none"}, "notes_on_the_results": {"notes": ["Every transition is moved up by 0.25 eV, which makes the least direct gap 0.85 eV, as in HSE06. The band gap in HSE06 is 0.39 eV, and without phonons nothing is absorbed between the two.", "The transition across r²SCAN+rVV10's least direct gap, at M, is allowed: its Kane energy 2|p|²/m is 1.52 eV, as a mean over polarisations (2.3 across c and 0.00 along c).", "Some polarisation reaches 1 per μm at 0.85 eV, and at 1.46 eV all of them do, a spread of 0.61 eV. By axis, it is first reached at 0.85 eV across c and 1.46 eV along c.", "Up to 8 eV, the mean ε₂, smoothed by 0.1 eV, has peaks of 14 at 1.1 eV and 7.5 at 5.2 eV.", "Light of 589 nm lies above the direct gap, so the index there is the real part of a complex one, which we haven't tested and which can change fast with the wavelength. The mean index doesn't rise from 656 nm to 486, where it is 2.64 and 2.17, so it has no Abbe number.", "Sunlight (AM1.5G) offers 67.0 mA/cm² above the band gap of 0.39 eV, of which a film 500 nm thick on a mirror, with no reflection at its front, absorbs 52.3 by direct transitions. With only the radiative loss of a perfect absorber with that gap, a film's efficiency would be 7.0%.", "The remaining notes are on the crystal's structure and ground state.", "In r²SCAN+rVV10, a gap as narrow as this crystal's is often half the real one, or less."]}, "run_times": {"this_property": ["Our DFT code, HSE06 single point with band energies, 2 runs (5 atoms, 144 k-points): 45 s (bands at 2 k-points) and 2.6 min (bands at 6 k-points) on 16 vCPUs (Intel Xeon).", "Our DFT code, r²SCAN+rVV10 single point with independent-particle optics (5 atoms, 243 k-points, 60 bands, k·p interpolation between the k-points): 44 s on 4 vCPUs (Intel Xeon).", "Our DFT code, r²SCAN+rVV10 single point with independent-particle optics (5 atoms, 243 k-points, 1 k-point for the optics, 19 empty bands): 31 s on 4 vCPUs (Intel Xeon).", "Together these used 58 vCPU-minutes."]}}